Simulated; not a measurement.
{"formula": "Ba3SrIr2O9", "space_group": "C2/c", "property": "a calculation that gave no result", "of": {"calculation": "the electrons' response", "settings": {"functional": "hse06"}}, "method": {"name": "the electrons' response in HSE06, for the crystal as relaxed in r²SCAN", "program": "dft"}, "notes": ["The remaining notes are on the crystal's structure and ground state.", "The magnetic orders were compared without spin–orbit coupling, which is strong on Ir, and can change which is lowest.", "r²SCAN can choose the wrong magnetic order, or give one to a crystal that really has none."], "caution": "The crystal's structure or ground state is in some doubt; see the notes after the results.", "structure": {"cell": {"a": 6.029, "b": 10.322, "c": 14.891, "beta": 92.95}, "sites": [["Ba", "4e", 0, 0.0098, 0.25], ["Ba", "8f", 0.0076, 0.3331, 0.5899], ["Sr", "4a", 0, 0, 0], ["Ir", "8f", 0.0229, 0.336, 0.1663], ["O", "4e", 0, 0.4912, 0.25], ["O", "8f", 0.0444, 0.1817, 0.095], ["O", "8f", 0.1784, 0.4083, 0.4239], ["O", "8f", 0.2311, 0.0904, 0.8933], ["O", "8f", 0.2287, 0.2613, 0.2649]], "relaxed_in": "r²SCAN", "starting_structure": "a calculated one from the Materials Project"}, "ground_state": {"method": "r²SCAN", "program": "dft", "energy_above_hull_meV_per_atom": 13, "magnetic_order": "antiferromagnetic"}, "notes_on_the_results": {"notes": ["The electrons, or their response, did not reach self-consistency.", "The remaining notes are on the crystal's structure and ground state.", "Without a U, the gap in r²SCAN of a compound with moments on an open d shell can be several times too narrow.", "By the formula's charges, its Ir has four 5d electrons, and in an octahedron spin–orbit coupling usually leaves such an ion with no moment (J = 0). So the real crystal may well have no moments on Ir, and no order of them. In our tests K₂OsBr₆ and Ba₂YIrO₆ kept their moments even with the coupling, though both are really non-magnetic (Warzanowski et al., doi:10.1103/PhysRevB.108.125120, 2023; and Hammerath et al., arXiv:1707.06027, 2017)."]}, "run_times": {"this_calculation": ["HSE06 single point (60 atoms, 12 k-points, spin-polarised): 3.9 min on 16 vCPUs (AMD EPYC).", "HSE06 DFPT permittivity and Born charges with their ground state, stopped by an error, 2 runs (60 atoms, 12 k-points, spin-polarised): 2.1 to 3.1 h each on 32 vCPUs (Intel Xeon).", "Together these used 165 vCPU-hours."]}}